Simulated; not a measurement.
{"formula": "Hf8Bi", "space_group": "I4/mmm", "property": "optical response and colour of a metal", "method": {"name": "r²SCAN", "program": "dft", "known_error": "In our tests on 21 metals, its reflectance near 633 nm missed the measured one by 4 percentage points in the median, but by 19 to 28 in copper, TiN and AuAl₂, and in an earlier test by 38 in VN."}, "notes": ["The spectrum is that of independent particles, without local fields or spin–orbit coupling. The free electrons' damping isn't calculated, but taken as 0.1 eV. The transitions between bands are smeared by 0.1 eV, and their lifetimes, which would smooth peaks and dips, are left out.", "A reflectance is a flat surface's at normal incidence, and the colour is that of its mirror reflection in daylight. They and ε are means over polarisations. The film is free-standing and has that mean ε, and the sunlight is AM1.5G. The sphere is far smaller than the wavelength, and a value for a range is a mean over photon energy. The dip is the lowest clear local minimum from 390 to 750 nm, and its place is only rough.", "The lowest plasmon is taken as the first energy at which ε₁ rises through zero with an ε₂ under 2, or under 5 if that zero is sharp. The strongest peak of energy loss can lie far higher. Over 8 eV ε₁ often grazes zero, so the plasmon can be many eV wide, and another zero could have counted. Its energy hasn't been tested against measurement."], "values": {"unscreened_plasma_energy_of_free_electrons_eV": 2.86, "least_unscreened_plasma_energy_over_polarisations_eV": 2.77, "polarisation_of_plasmon_and_onset": "none, as they are those of the mean ε", "lowest_plasmon_eV": 16.84, "interband_onset_eV": null, "reflectance_percent": {"450 nm": 49, "550 nm": 52, "633 nm": 51, "650 nm": 53}, "permittivity_at_633_nm": {"ε1": 0.88, "ε2": 19}, "dip_in_reflectance": {"wavelength_nm": 400, "reflectance_percent": 46}, "interband_ε2": {"0.5 eV": 59, "0.75 eV": 47, "1 eV": 41, "1.25 eV": 38, "1.5 eV": 31, "2 eV": 19, "3 eV": 14, "5 eV": 9.3}, "colour_CIELAB": {"L*": 77, "a*": -2, "b*": 2, "C*": 3}, "sunlight_absorbed_by_an_opaque_piece_percent": 43, "daylight_through_a_10_nm_film_percent": 23, "width_of_hyperbolic_range_eV": 0.0, "absorption_of_a_small_sphere_in_water_um2_per_um3": {"400 to 700 nm": 14, "700 to 1350 nm": 4.4}, "mean_interband_ε2_from_800_to_2500_nm": 42}, "structure": {"cell": {"a": 9.806, "c": 4.231}, "sites": [["Hf", "8h", 0.3269, 0.3269, 0], ["Hf", "8i", 0.3389, 0, 0], ["Bi", "2a", 0, 0, 0]], "relaxed_in": "r²SCAN", "starting_structure": "a calculated one from the Alexandria database"}, "ground_state": {"method": "r²SCAN", "program": "dft", "energy_above_hull_meV_per_atom": 22, "magnetic_order": "none"}, "notes_on_the_results": {"notes": ["The free electrons' plasma energy is 2.86 eV (2.9 across c and 2.8 along c). The mean ε₁ first rises through zero at 0.56 eV, but with an ε₂ of 58 that is too damped to count as a plasmon. The lowest zero that is sharp, or has little loss, is the plasmon at 16.84 eV.", "The mean ε₂ of the transitions between bands is already over 1 at 0.3 eV, the lowest energy that is looked at, so no onset is given. A clear window, in which it stays under 1 just above the plasmon, is looked for only where the plasmon lies under 5 eV.", "At 633 nm, by axis, ε is 0.29 + 22i across c and 2.1 + 13i along c. Depending on the polarisation, it reflects 55% across c and 44% along c, a contrast of 12 points by the unrounded values.", "The absorption of a small sphere of it in water has no strong, clear peak between 0.5 and 5 eV, but rises to 57 μm² per μm³ by 5 eV. The sphere's plasmon needs ε₁ near −3.5 and a small ε₂.", "From 3.29 eV to 4.02 eV, ε₁ is negative for one polarisation and positive for another, and that is the widest of several such stretches. But to count as hyperbolic it has to be larger in size than ε₂ in both, and no such range is 0.05 eV wide. Within that stretch it comes nearest at 3.72 eV, where ε is −2.5 + 13i across c and 4.1 + 17i along c."]}, "run_times": {"this_property": ["r²SCAN single point with independent-particle optics (9 atoms, 320 k-points, 80-point k-mesh for the optics, 211 bands, k·p interpolation between the k-points): 3.0 min on 4 vCPUs (Intel Xeon)."]}}